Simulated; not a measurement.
{"property": "how strain changes a hop's barrier", "host": "zinc-blende BN", "formula": "BN", "defect": "F on a site of N paired with a vacancy of N", "symbol": "F_N–v_N", "method": "Plane-wave PAW DFT, in a supercell of 256 sites with one k-point away from Γ, Gaussian smearing of 0.01 eV and no symmetry, at 0 K and without vibrations, dispersion or spin–orbit coupling. The starts are the lowest form and the highest saddle of the lowest path for long-range travel that a search with elastic bands had found in r²SCAN, without strain and with an older build. That path keeps the vacancy within 3.7 Å of the guest. r²SCAN relaxed the atoms to 0.005 eV/Å without strain, and to 0.01 at each strain of the series. The saddle, to twice those forces, came from a minimum-mode search that tested its curvature and order once but not its ends, and was mostly followed by relaxations across that mode and our own Newton steps along it. HSE06 and PBEsol each moved the atoms again, without strain. Each method has its own lattice and elastic constants, and its cutoff's middle is 570 eV in r²SCAN, 510 eV in HSE06 and 510 eV in PBEsol. Each relaxed cell was searched for lower electronic states. A strained one starts from the unstrained structure and magnetic order, so another form may come lower under strain. Dipoles come from the stress less the perfect supercell's, averaged over the defect's own symmetry. Charged formation energies have Kumagai and Oba's correction, with r²SCAN's static permittivity and its slope in the strain. Their dipoles take the band edge's own slope, in place of the program's estimated offset. A barrier is a plain difference of energies.", "known_error": "This kind missed its check against measurements. The main methods missed five measured migration volumes, all small, by 93% of their mean size on average. Only one was in a host with a gap, germanium, where r²SCAN has the right sign but over twice the size. No saddle's anisotropy was checked. A migration volume can depend on the supercell's size, mostly in oxides and Ge. In r²SCAN a larger supercell changed 13 of 77 migration volumes by over 10% and 0.5 Å³, with a median of 19% among those. Ten of them were among the 32 in oxides, and two among the five in Ge.", "definitions": "Strain and stress are positive in tension. The conventional cell's a lies along x and its b in the plane of x and y, and tensors are listed as xx, yy, zz, yz, xz and xy. The elastic dipole is minus the formation energy's slope in the strain, with the atoms' chemical potentials fixed. The relaxation volume is that energy's slope in the pressure, where 1 Å³ is 6.24 meV/GPa. It's the crystal's change of volume at a fixed number of sites. An atom's listed neighbours are only its nearest, and may leave out bonds that are over about a tenth longer. So these volumes and the series leave out the new site that a vacancy's atom may take elsewhere, which its formation volume and enthalpy would include. A charged defect's values depend on where its electrons go, and have the Fermi level tied to the valence band's top unless they name the conduction band. Where a strain splits either edge, dipoles and slopes take its mean. The barrier is the saddle's energy over the lowest form's, which needn't lie beside it, and leaves out the defect's formation. The migration dipole is the saddle's less the mean over the lowest form's orientations, and a positive migration volume means that pressure raises the barrier. Under biaxial strain the crystal is a film on the named plane with a free face, and under uniaxial stress a bar along the named direction with free sides, both by linear elasticity. Slopes are for the printed orientation under each equivalent plane or direction. The series takes at each sign the one that lowers the energy most, as if the defect could turn, and does so for the form and the saddle separately, so it gives the easiest copy of this hop, which needn't be enough for long-range travel. The barrier's slopes hold only while a strain splits the lowest form's orientations by less than kT.", "notes": ["The guest and the vacancy have formal charges of one sign, so the pair may not stay together.", "Another saddle on the path lay within 0.15 eV of this one, and could become the highest under strain.", "This charge needn't be the stable one at a given Fermi level.", "The series changes the barrier by more than the margin at which the search met another form. No such rival was strained, so at the larger strains this needn't be the barrier to travel."], "host_crystal": {"space_group": "F-43m", "a_b_c_Å": {"r²SCAN": [3.61, 3.61, 3.61], "HSE06": [3.596, 3.596, 3.596], "PBEsol": [3.606, 3.606, 3.606]}, "volume_per_atom_Å3": {"r²SCAN": 5.88, "HSE06": 5.81, "PBEsol": 5.86}, "bulk_modulus_GPa": {"r²SCAN": 390, "HSE06": 404, "PBEsol": 386}, "elastic_constants_in_r²SCAN_GPa": {"C11": 823, "C12": 174, "C44": 467}, "band_gap_eV": {"r²SCAN": 5.0, "HSE06": 5.8, "PBEsol": 4.29}, "gap_under_pressure_meV_per_GPa": {"r²SCAN": 3.3, "HSE06": 3.3, "PBEsol": 2.7}}, "lowest_form": {"charge": 3, "net_spin_μB": 0, "structure_in_r²SCAN": {"point_group_within_0.04_Å": "mm2", "in_words": "One F has 4 B at 1.76 to 1.88 Å, and lies on a site of N, which in the perfect crystal has 4 neighbours at a mean 1.56 Å. A site of N, which in the perfect crystal has 4 neighbours at a mean 1.56 Å, is empty, with 4 B at 1.60 to 1.71 Å from its middle.", "nearest_atoms_Å": ["F 0.00 0.00 -1.78", "B 0.92 -0.92 0.85", "B -0.92 0.92 0.85", "B -0.99 -0.99 2.76", "B 0.99 0.99 2.76", "B -1.03 -1.03 -0.79", "B 1.03 1.03 -0.79", "B 1.07 -1.07 -2.90", "B -1.07 1.07 -2.90"]}, "Bader_charges_and_volumes_in_r²SCAN": "F -0.81 e and 8.5 Å³; the perfect host's B +2.26 e and 1.5 Å³; the perfect host's N -2.26 e and 10.3 Å³", "elastic_dipole_eV": {"r²SCAN": [9.5, 9.5, 9.6, 0.0, 0.0, 0.9], "HSE06": [9.3, 9.3, 9.4, 0.0, 0.0, 0.7], "PBEsol": [9.5, 9.5, 9.4, 0.0, 0.0, 0.8]}, "relaxation_volume_Å3": {"r²SCAN": 3.9, "HSE06": 3.7, "PBEsol": 3.9}, "relaxation_volume_with_the_Fermi_level_at_the_conduction_band_Å3": {"r²SCAN": 5.5, "HSE06": 5.3, "PBEsol": 5.2}}, "saddle": {"charge": 3, "net_spin_μB": 0, "structure_in_r²SCAN": {"point_group_within_0.04_Å": "1", "in_words": "One F has 2 B at 1.50 to 1.52 Å, and lies 0.33 Å from a site of N, which in the perfect crystal has 4 neighbours at a mean 1.56 Å. One N lies between the sites, with 1 B at 1.43 Å and 1 B at 1.59 Å. A site of N, which in the perfect crystal has 4 neighbours at a mean 1.56 Å, is empty, with 1 B at 1.62 Å and 3 B at 1.81 to 1.92 Å from its middle. A site of N, which in the perfect crystal has 4 neighbours at a mean 1.56 Å, is empty, with 1 B at 1.16 Å and 3 B at 1.57 to 1.66 Å from its middle. The host's other largest moves are B by 0.58 Å, B by 0.41 Å, B by 0.36 Å and B by 0.35 Å.", "nearest_atoms_Å": ["F 0.67 -1.43 -0.86", "N -0.06 0.26 0.29", "B 1.50 0.16 0.61", "B -0.17 1.68 0.36", "B 1.62 -2.27 -1.67", "B -0.20 -0.34 -1.48", "B 1.62 1.47 2.02", "B -0.44 -0.41 2.01", "B -2.31 1.69 -1.72", "B -2.32 -0.55 0.46", "B -0.54 -2.39 0.48"]}, "Bader_charges_and_volumes_in_r²SCAN": "F -0.88 e and 7.9 Å³; N -2.07 e and 11.5 Å³", "elastic_dipole_eV": {"r²SCAN": [21.4, 30.3, 1.9, -6.1, -3.2, 17.5], "HSE06": [22.1, 30.0, 1.1, -5.0, -2.4, 17.9], "PBEsol": [18.7, 29.6, 1.4, -3.6, -3.3, 17.3]}, "relaxation_volume_Å3": {"r²SCAN": 7.3, "HSE06": 7.0, "PBEsol": 6.9}, "relaxation_volume_with_the_Fermi_level_at_the_conduction_band_Å3": {"r²SCAN": 8.9, "HSE06": 8.6, "PBEsol": 8.2}}, "hop": {"largest_moves_between_its_ends": "N by (1.8, 0.0, 1.8) Å", "barrier_eV": {"r²SCAN": 6.01, "HSE06": 6.08, "PBEsol": 5.79}, "migration_dipole_eV": {"r²SCAN": [11.8, 20.7, -7.6, -6.1, -3.2, 17.5], "HSE06": [12.8, 20.7, -8.2, -5.0, -2.4, 17.9], "PBEsol": [9.2, 20.2, -8.0, -3.6, -3.3, 17.3]}, "migration_volume_Å3": {"r²SCAN": 3.4, "HSE06": 3.3, "PBEsol": 3.0}, "slopes_of_the_barrier": {"meV_per_%_of_biaxial_strain": {"(0 0 1)": {"r²SCAN": -357, "HSE06": -371, "PBEsol": -331}, "(0 1 0)": {"r²SCAN": 46, "HSE06": 46, "PBEsol": 81}, "(1 0 0)": {"r²SCAN": -81, "HSE06": -68, "PBEsol": -79}}, "meV_per_%_of_strain_under_uniaxial_stress": {"[1 1 0]": {"r²SCAN": -353, "HSE06": -365, "PBEsol": -338}, "[1 -1 0]": {"r²SCAN": -6, "HSE06": -10, "PBEsol": 4}, "[1 0 -1]": {"r²SCAN": -9, "HSE06": -1, "PBEsol": 8}, "[0 1 1]": {"r²SCAN": 20, "HSE06": 15, "PBEsol": -5}, "[0 1 -1]": {"r²SCAN": -102, "HSE06": -83, "PBEsol": -75}, "[1 0 1]": {"r²SCAN": 55, "HSE06": 47, "PBEsol": 74}}}, "classical_rates_with_an_assumed_prefactor_of_1e13_per_s": {"at_400_°C": {"log10_of_hops_per_s": {"r²SCAN": -32.0, "HSE06": -32.6, "PBEsol": -30.3}, "factor_at_1_GPa_of_pressure": {"r²SCAN": 0.69, "HSE06": 0.7, "PBEsol": 0.73}, "range_of_the_methods_in_decades": 2.2}}}, "agreement_of_the_methods": "Each of the defect's volumes and slopes has 3 methods. Of the 14 that aren't close to zero, they differ on the sign of 3 (the uniaxial slope for the barrier on [1 -1 0], the uniaxial slope for the barrier on [1 0 -1] and the uniaxial slope for the barrier on [0 1 1]), and their range is a median 15% of the largest size.", "series_in_r²SCAN": {"hydrostatic_pressure": {"volume_change_%": [-1.5, 0.0, 1.5], "pressure_GPa": [6.04, 0.0, -5.69], "lowest_form": {"mean_distance_from_F_to_its_4_nearest_B_Å": [1.808, 1.821, 1.834], "mean_distance_from_an_empty_site_of_N_to_its_neighbours_Å": [1.637, 1.653, 1.669]}, "saddle": {"mean_distance_from_F_to_its_2_nearest_B_Å": [1.51, 1.512, 1.514], "mean_distance_from_an_empty_site_of_N_to_its_neighbours_less_any_that_has_left_its_site_Å": [1.643, 1.655, 1.667]}, "barrier_eV": [6.137, 6.013, 5.888]}, "biaxial_strain_on_(0 0 1)_unless_another_is_named": {"strain_%": [-2.0, -1.0, 0.0, 1.0, 2.0], "stress_GPa": [-19.91, -9.59, 0.0, 8.9, 17.17], "volume_change_per_unit_strain": 1.58, "lowest_form": {"plane": ["(0 0 1)", "(0 0 1)", null, "(0 1 0)", "(0 1 0)"], "mean_distance_from_F_to_its_4_nearest_B_Å": [1.795, 1.808, 1.821, 1.835, 1.849], "mean_distance_from_an_empty_site_of_N_to_its_neighbours_Å": [1.618, 1.636, 1.653, 1.67, 1.686]}, "saddle": {"plane": ["(0 1 0)", "(0 1 0)", null, "(0 0 1)", "(0 0 1)"], "mean_distance_from_F_to_its_2_nearest_B_Å": [1.53, 1.519, 1.512, 1.52, 1.528], "mean_distance_from_an_empty_site_of_N_to_its_neighbours_less_any_that_has_left_its_site_Å": [1.627, 1.641, 1.655, 1.667, 1.679]}, "barrier_eV": [5.866, 5.953, 6.013, 5.65, 5.279]}, "uniaxial_stress_along_[1 1 0]_unless_another_is_named": {"strain_%": [-1.0, 0.0, 1.0], "stress_GPa": [-9.6, 0.0, 8.99], "volume_change_per_unit_strain": 0.79, "lowest_form": {"direction": ["[1 -1 0]", null, "[1 1 0]"], "mean_distance_from_F_to_its_4_nearest_B_Å": [1.814, 1.821, 1.827], "mean_distance_from_an_empty_site_of_N_to_its_neighbours_Å": [1.644, 1.653, 1.661]}, "saddle": {"direction": ["[1 0 1]", null, "[1 1 0]"], "mean_distance_from_F_to_its_2_nearest_B_Å": [1.512, 1.512, 1.51], "mean_distance_from_an_empty_site_of_N_to_its_neighbours_less_any_that_has_left_its_site_Å": [1.649, 1.655, 1.663]}, "barrier_eV": [5.979, 6.013, 5.67]}}, "run_times": ["r²SCAN relaxation and search for lower states of the perfect supercell, in the DFT code (256 atoms): 100 s on 8 vCPUs (AMD EPYC).", "r²SCAN relaxation and search for lower states, in the DFT code (255 atoms): 182 s on 8 vCPUs (AMD EPYC 9755).", "r²SCAN relaxations and searches for lower states under strain of the perfect supercell, in the DFT code, 6 runs (256 atoms): 153 to 380 s each on 8 vCPUs (AMD EPYC).", "r²SCAN relaxations and searches for lower states under strain, in the DFT code (255 atoms): 1,464 s on 8 vCPUs (AMD EPYC 9755).", "r²SCAN saddle search and search for lower states, in the DFT code (255 atoms): 985 s on 8 vCPUs (AMD EPYC 9755).", "r²SCAN saddle searches and searches for lower states under strain, in the DFT code (255 atoms): 1,745 s on 8 vCPUs (AMD EPYC 9755).", "HSE06 relaxation and search for lower states of the perfect supercell, in the DFT code (256 atoms): 29 s on one H200.", "HSE06 relaxation and search for lower states, in the DFT code (255 atoms): 30 s on one H100.", "HSE06 saddle search and search for lower states, in the DFT code (255 atoms): 46 s on one H100.", "PBEsol relaxation and search for lower states of the perfect supercell, in the DFT code (256 atoms): 63 s on 8 vCPUs (AMD EPYC).", "PBEsol relaxation and search for lower states, in the DFT code (255 atoms): 124 s on 8 vCPUs (AMD EPYC 9755).", "PBEsol saddle search and search for lower states, in the DFT code (255 atoms): 152 s on 8 vCPUs (AMD EPYC 9755)."]}